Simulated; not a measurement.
{"formula": "CsTmMo2O8", "space_group": "P-3m1", "property": "relaxed structure and formation energy", "method": {"name": "r²SCAN", "program": "our DFT code", "known_error": "On compounds of trivalent lanthanides with 4f in the core in our tests, it missed measured volumes by 1.5% and five formation enthalpies by 0.1 eV per atom on average. Its competing phases and elements may have used any of our builds. Put on one zero, their energies agreed within 0.13 meV per atom in nine of ten, but about one magnetic run in fifty ended in another state."}, "notes": ["The hull is built from a list of measured and predicted phases of these elements, in the same method. Most of those were relaxed by a learned potential and then loosely by DFT, which in a few left the potential's cell as it was.", "A label such as O1 counts that element's sites, in the structure's order.", "The formation energy is relative to bcc Cs, hcp Tm (taken without spin, though weak 5d moments would lower that metal by about 25 meV per atom in r²SCAN with 4f frozen), bcc Mo and O₂ molecules.", "Tm is calculated as trivalent, with its 4f electrons held in the core, so their moment and levels are left out. Its PAW file is pslibrary's, regenerated with an added f projector that was set by agreement with VASP.", "Holding 4f in the core leaves false steps in formation energy from one lanthanide to the next. In our tests against measurement, and relative to La₂O₃, the sesquioxides in plain r²SCAN are bound too weakly by 0.4 eV for each Pr, 0.25 for Nd and 0.1 for Sm, and too strongly by up to 0.1 for Tb to Er and 0.2 for Tm. Gd's and Lu's, with 4f in the valence, are 0.15 and 0.2 too weak on that scale. The steps are smaller in alloys. The energy above the hull mostly cancels these steps. A frozen 4f shell overstates the lanthanides' contraction. In our r²SCAN tests against measured cells, insulators' volumes were typically 2% too large with Pr or Nd and 1 to 2% too small with Dy to Tm, against 0.5% too large with Y, La or Lu. Tm's empty 4f level may really lie below the conduction band, and narrow the gap.", "The gap in r²SCAN is usually too narrow, unless a real 4f level lies inside it."], "structure": {"cell": {"a": 5.96, "c": 8.162}, "sites": [["Cs", "1a", 0, 0, 0], ["Tm", "1b", 0, 0, 0.5], ["Mo", "2d", "1/3", "2/3", 0.2682], ["O", "2d", "1/3", "2/3", 0.0572], ["O", "6i", 0.1698, 0.8302, 0.3375]], "relaxed_in": "r²SCAN", "before_relaxation": {"source": "a calculated one from the Open Quantum Materials Database", "space_group": "P-3m1", "cell": {"a": 5.928, "c": 7.92}, "sites": [["Cs", "1a", 0, 0, 0], ["Tm", "1b", 0, 0, 0.5], ["Mo", "2d", "1/3", "2/3", 0.2567], ["O", "2d", "1/3", "2/3", 0.036], ["O", "6i", 0.1681, 0.8319, 0.3301]]}}, "values": {"formation_energy_eV_per_atom": -2.65, "energy_above_hull_meV_per_atom": 14, "band_gap_eV": 4.5, "gap_is_direct": false, "least_direct_gap_eV": 4.51, "density_g_per_cm3": 4.11, "volume_Å3_per_atom": 20.92, "magnetic_order_without_4f_moments": "none", "dimensions_of_bonding": 3, "is_polar": false, "nearest_neighbours_Å": {"Mo–O": 1.72, "Tm–O": 2.2, "Cs–O": 3.26}, "neighbours": {"Cs": "12 O (6 at 3.26 and 6 at 3.47 Å)", "Tm": "6 O at 2.20 Å [TmO₆ octahedron]", "Mo": "4 O (1 at 1.72 and 3 at 1.78 Å) [MoO₄ tetrahedron]", "O1": "1 Mo at 1.72 Å and 3 Cs at 3.47 Å", "O2": "1 Mo at 1.78 Å, 1 Tm at 2.20 Å and 1 Cs at 3.26 Å"}, "shortest_distances_of_other_pairs_Å": {"Tm–Mo": 3.93}, "lowest_mixture_of_other_formulas": [{"formula": "Cs2Mo2O7", "space_group": "P2_1/c", "share_of_atoms": 0.458, "formation_energy_eV_per_atom": -2.251}, {"formula": "Tm2Mo3O12", "space_group": "C2/c", "share_of_atoms": 0.354, "formation_energy_eV_per_atom": -2.752, "structure_is_by_analogy": true}, {"formula": "Tm2MoO6", "space_group": "C2/c", "share_of_atoms": 0.188, "formation_energy_eV_per_atom": -3.268, "structure_is_from": "the Materials Project"}], "energy_above_that_mixture_meV_per_atom": -31}, "notes_on_the_results": {"notes": ["DFT reaches this structure both by itself and after a learned potential has taken the relaxation's first steps. No distortion of lower symmetry was looked for, except any that an order of spins or orbitals brings, so the crystal may be unstable against one.", "Through its 6 O, Tm shares corners with 6 Mo. Through its 4 O, Mo shares corners with 3 Tm. That count leaves out Cs.", "The crystal lies 14 meV per atom above another structure of this formula, one from the Materials Project in space group P2/c. That structure has a formation energy of −2.664 eV per atom and 15.8 Å³ per atom, and is listed with 24 atoms in its primitive cell. On its own mesh of k-points, that structure's gap is 3.9 eV in r²SCAN.", "The relaxed crystal is itself among the listed phases, one built by analogy with a form of CsErMo₂O₈.", "No moments survive from a start with parallel spins.", "The band gap is indirect, from M to Γ. The least direct gap lies at Γ."]}, "run_times": {"relaxation_and_ground_state": ["The learned potential PET-OMat, first guess at the structure, which DFT may not use (12 atoms): 11 s on 4 vCPUs (AMD EPYC).", "Our DFT code, r²SCAN single point, 3 runs (12 atoms): from 14 s (36 k-points, spin-polarised) to 21 s (240 k-points) on 4 vCPUs (Intel Xeon), summing to 49 s.", "Our DFT code, r²SCAN relaxation, 2 runs (12 atoms, 36 k-points, 6 steps): 13 s each on 4 vCPUs (Intel Xeon).", "Our DFT code, r²SCAN single point with band energies, 2 runs (12 atoms, 36 k-points): 13 s (bands at 21 k-points) and 17 s (bands at 46 k-points) on 4 vCPUs (Intel Xeon).", "Together these used 7.7 vCPU-minutes."]}}